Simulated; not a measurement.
{"material": "C2/c Ta₆S(10-1) on Fm-3m CoSi₂(110)", "family": "joints between two conductors", "design": {"substrate": "CoSi2", "film": "Ta6S", "fit": 1}, "method": "One abrupt interface between two stoichiometric slabs in vacuum, at 0 K, with the film strained to the substrate. Indices are on the axes of each space group's standard setting. Each crystal was relaxed beforehand in r²SCAN+rVV10 in VASP. The learned potential PET-MAD ranked its faces and endings, and with D3 chose the arrangement, and but for magnetic metals and some other magnets set the film's thinning and inner displacements and each slab's far face, which DFT holds as they are. r²SCAN+rVV10 in our DFT code (PAW, 480 eV, dipole correction) relaxed up to 6 Å on each side of the interface, and the same atoms of each slab alone, for up to three pairs of endings. The values are those of the pair with the highest work of separation less the cost of its two cuts, which is the potential's less what the bare slabs gain in DFT.", "check_against_measurements": {"summary": "The works were compared with published values for 30 pairs. The 6 pairs of solid elements, whose values rest on estimated surface energies, were 0.27 J/m² off (root mean square), but the 24 of a metal on a carbide, nitride or boride, mostly measured as liquid drops and then raised by 28% (the median by which the solid metals' calculated surface energies exceed their liquids' measured surface tensions), were 1.3 J/m² too high on average, and their differences hardly beat predicting none (1.15 against 1.26 J/m²). The work functions of 41 faces, nearly all of elements, were 0.31 eV off, and 0.11 eV too low on average. Works between other compounds, and the distance, are unchecked. About a fifth of the library was added after this comparison: most of its magnets, ordered alloys and semimetals, every crystal of over 24 atoms, and those with Pr, Nd or a noble gas.", "properties": {"work of separation": {"bar": "missed, with an error in a change of 1.18 J/m², against a bar of 0.45 and 1.44 for predicting no change", "least_change_taken_as_resolved": "1.45 J/m²"}, "contact potential": {"bar": "missed, with an error in a change of 0.41 eV, against a bar of 0.30 and 0.82 for predicting no change", "least_change_taken_as_resolved": "0.45 eV"}}}, "warnings": ["Only those faces of Ta₆S that have small cells were tried, so it may have one of lower energy.", "Nothing tests how far the two crystals would react in time, or whether this interface could be grown. Other faces, endings or oxygen contents can give very different values."], "substrate": {"formula": "CoSi2", "space_group": "Fm-3m", "lattice_lengths_A": [5.308, 5.308, 5.308], "face": "(110)", "cells_in_the_ending": 1, "outer_planes_before_relaxing": "CoSi₂, CoSi₂ at 1.9 Å", "on_the_relaxed_bare_face": "each element's outermost atom lies at a depth of 0.0 Å for Co and 0.1 Å for Si", "bare_work_function_eV": 5.02}, "film": {"formula": "Ta6S", "space_group": "C2/c", "lattice_lengths_A": [14.161, 5.256, 14.791], "face": "(10-1)", "cells_in_the_ending": 1, "outer_planes_before_relaxing": "Ta₂, Ta₂ at 0.3 Å, Ta₂S₂ at 0.8 Å, Ta₂ at 1.2 Å", "on_the_relaxed_bare_face": "each element's outermost atom lies at a depth of 0.0 Å for Ta and 0.3 Å for S", "note": "The lattice lengths are the unstrained crystal's, and the bare levels the strained film's.", "bare_work_function_eV": 3.92}, "fit": "1 cell of Ta₆S(10-1) on 4 of CoSi₂(110), with [010] along [001], in 79.7 Å² and 140 atoms; the film is strained by +1.0% and +0.7% in the plane and −0.6% along its normal", "values": {"work_of_separation_J_per_m2": 4.14, "shortest_distance_across_A": 2.24, "contact_potential_eV": -1.1}, "standard_errors": {}, "definitions": {"work_of_separation_J_per_m2": "The energy to part the interface into two relaxed slabs, with the film still strained.", "shortest_distance_across_A": "The shortest distance between an atom of the substrate and one of the film.", "contact_potential_eV": "The film's work function less the substrate's, on the bare faces that join."}, "search": ["the learned potential PET-MAD, with D3's dispersion, relaxed 32 placings, and has a work of separation of 4.24 J/m² for this one", "CoSi₂ ends, before relaxing and in one cell of its face, in CoSi₂, CoSi₂ at 1.9 Å", "Ta₆S ends, before relaxing and in one cell of its face, in Ta₂, Ta₂ at 0.3 Å, Ta₂S₂ at 0.8 Å, Ta₂ at 1.2 Å"], "other_endings": [], "bonding": "shortest distance across 2.24 Å (S–Co, the film's atom first); contacts within 1.17 times their covalent radii and 0.7 Å of both atoms' shortest: S–Co 2.5 per nm² at 2.24 Å, Ta–Si 22.6 per nm² at 2.49–3.08 Å, Ta–Co 10.0 per nm² at 2.52–3.01 Å", "structure": {"cell_A": [[0.0, 5.308, 0.0], [-15.013, 0.0, 0.0], [0.0, 0.0, 38.4]], "symbols": "Co Si Si Co Si Si Co Si Si Co Si Si Co Si Si Co Si Si Co Si Si Co Si Si Co Si Si Co Si Si Co Si Si Co Si Si Co Si Si Co Si Si Co Si Si Co Si Si Co Si Si Co Si Si Co Si Si Co Si Si Co Si Si Co Si Si Co Si Si Co Si Si Co Si Si Co Si Si Co Si Si Co Si Si Ta Ta Ta Ta S S Ta Ta Ta Ta Ta Ta Ta Ta Ta Ta Ta Ta Ta Ta Ta Ta S S Ta Ta Ta Ta Ta Ta Ta Ta S S Ta Ta Ta Ta Ta Ta Ta Ta Ta Ta Ta Ta Ta Ta Ta Ta S S Ta Ta Ta Ta", "substrate_atoms": 84, "positions_from_the_learned_potential_A": [[-11.26, 0.0, 7.3], [-9.39, 1.28, 7.37], [-9.39, 4.03, 7.37], [-9.38, 2.66, 9.17], [-11.26, 3.99, 9.15], [-11.26, 1.32, 9.15], [-11.26, 0.0, 11.01], [-9.38, 1.33, 11.05], [-9.38, 3.99, 11.05], [-9.38, 2.65, 12.9], [-11.26, 3.98, 12.9], [-11.26, 1.33, 12.9], [-11.25, 5.28, 14.74], [-9.39, 1.31, 14.74], [-9.37, 3.96, 14.77], [-9.37, 2.61, 16.67], [-11.25, 3.92, 16.56], [-11.25, 1.24, 16.6], [-11.23, 5.16, 18.47], [-9.42, 1.18, 18.42], [-9.32, 3.86, 18.54], [-7.51, 0.0, 7.3], [-5.63, 1.28, 7.37], [-5.63, 4.03, 7.37], [-5.63, 2.66, 9.17], [-7.51, 3.99, 9.15], [-7.51, 1.32, 9.15], [-7.51, 0.0, 11.01], [-5.63, 1.33, 11.05], [-5.63, 3.99, 11.05], [-5.63, 2.65, 12.9], [-7.51, 3.98, 12.9], [-7.51, 1.33, 12.9], [-7.52, 0.01, 14.83], [-5.64, 1.34, 14.75], [-5.63, 4.02, 14.72], [-5.65, 2.73, 16.6], [-7.53, 4.01, 16.69], [-7.5, 1.3, 16.68], [-7.5, 5.28, 18.77], [-5.59, 1.46, 18.34], [-5.61, 3.99, 18.49], [-3.76, 0.0, 7.3], [-1.88, 1.28, 7.37], [-1.88, 4.03, 7.37], [-1.88, 2.66, 9.17], [-3.75, 3.99, 9.15], [-3.75, 1.32, 9.15], [-3.76, 0.0, 11.01], [-1.88, 1.33, 11.05], [-1.88, 3.99, 11.05], [-1.88, 2.65, 12.9], [-3.75, 3.98, 12.9], [-3.75, 1.33, 12.9], [-3.75, 0.03, 14.74], [-1.86, 1.34, 14.76], [-1.88, 3.99, 14.75], [-1.86, 2.69, 16.67], [-3.74, 4.06, 16.6], [-3.74, 1.37, 16.56], [-3.72, 0.13, 18.47], [-1.82, 1.43, 18.54], [-1.91, 4.11, 18.42], [-0.0, 0.0, 7.3], [-13.14, 1.28, 7.37], [-13.14, 4.03, 7.37], [-13.14, 2.66, 9.17], [-0.0, 3.99, 9.15], [-15.01, 1.32, 9.15], [-0.0, 0.0, 11.01], [-13.14, 1.33, 11.05], [-13.14, 3.99, 11.05], [-13.14, 2.65, 12.9], [0.0, 3.98, 12.9], [0.0, 1.33, 12.9], [-0.01, 5.3, 14.83], [-13.13, 1.28, 14.71], [-13.14, 3.97, 14.75], [-13.16, 2.56, 16.6], [-15.01, 3.99, 16.68], [-0.02, 1.28, 16.7], [-15.01, 0.01, 18.77], [-13.11, 1.3, 18.48], [-13.1, 3.84, 18.34], [-8.12, 2.99, 31.1], [-0.62, 2.3, 31.09], [-14.3, 4.88, 30.99], [-6.78, 0.43, 31.0], [-11.74, 4.39, 30.85], [-4.23, 0.91, 30.84], [-2.13, 4.89, 30.31], [-9.64, 0.41, 30.32], [-5.48, 3.04, 30.11], [-12.99, 2.26, 30.11], [-10.23, 2.98, 29.17], [-2.72, 2.32, 29.15], [-0.14, 0.89, 28.73], [-7.64, 4.41, 28.74], [-7.61, 1.75, 28.66], [-0.1, 3.55, 28.65], [-12.54, 4.92, 28.45], [-5.04, 0.38, 28.44], [-2.4, 4.86, 27.35], [-9.91, 0.44, 27.36], [-5.52, 3.17, 27.07], [-13.03, 2.12, 27.07], [-10.98, 3.51, 26.91], [-3.48, 1.77, 26.9], [-8.58, 3.16, 26.47], [-1.06, 2.13, 26.46], [-14.66, 4.94, 26.17], [-7.19, 0.37, 26.18], [-4.64, 0.36, 25.22], [-12.11, 4.93, 25.21], [-10.74, 2.17, 24.89], [-3.24, 3.13, 24.89], [-8.33, 1.78, 24.48], [-0.81, 3.52, 24.48], [-13.77, 2.15, 24.3], [-6.26, 3.14, 24.3], [-1.95, 0.39, 24.03], [-9.45, 4.9, 24.03], [-6.77, 0.36, 23.0], [-14.27, 4.94, 23.0], [-11.68, 3.6, 22.67], [-4.18, 1.7, 22.68], [-4.14, 4.35, 22.62], [-11.64, 0.95, 22.62], [-9.07, 2.41, 22.26], [-1.57, 2.89, 22.26], [-13.87, 2.19, 21.23], [-6.36, 3.1, 21.24], [-2.14, 0.27, 20.89], [-9.65, 5.03, 20.88], [-7.58, 1.04, 20.74], [-0.07, 4.26, 20.74], [-5.21, 0.31, 20.5], [-12.72, 4.98, 20.5], [-11.16, 2.4, 20.11], [-3.65, 2.89, 20.11]], "relaxed_positions_A": [[-11.26, 0.0, 7.3], [-9.39, 1.28, 7.37], [-9.39, 4.03, 7.37], [-9.38, 2.66, 9.17], [-11.26, 3.99, 9.15], [-11.26, 1.32, 9.15], [-11.26, 0.0, 11.01], [-9.38, 1.33, 11.05], [-9.38, 3.99, 11.05], [-9.38, 2.65, 12.9], [-11.26, 3.98, 12.9], [-11.26, 1.33, 12.9], [-11.26, 5.28, 14.74], [-9.39, 1.32, 14.77], [-9.37, 3.97, 14.78], [-9.36, 2.63, 16.67], [-11.23, 3.95, 16.59], [-11.25, 1.25, 16.62], [-11.23, 5.2, 18.52], [-9.44, 1.23, 18.44], [-9.34, 3.86, 18.56], [-7.51, 0.0, 7.3], [-5.63, 1.28, 7.37], [-5.63, 4.03, 7.37], [-5.63, 2.66, 9.17], [-7.51, 3.99, 9.15], [-7.51, 1.32, 9.15], [-7.51, 0.0, 11.01], [-5.63, 1.33, 11.05], [-5.63, 3.99, 11.05], [-5.63, 2.65, 12.9], [-7.51, 3.98, 12.9], [-7.51, 1.33, 12.9], [-7.51, 0.01, 14.82], [-5.63, 1.35, 14.77], [-5.63, 4.01, 14.75], [-5.65, 2.73, 16.63], [-7.53, 4.03, 16.72], [-7.5, 1.3, 16.7], [-7.51, 5.33, 18.8], [-5.57, 1.43, 18.34], [-5.62, 3.98, 18.53], [-3.76, 0.0, 7.3], [-1.88, 1.28, 7.37], [-1.88, 4.03, 7.37], [-1.88, 2.66, 9.17], [-3.75, 3.99, 9.15], [-3.75, 1.32, 9.15], [-3.76, 0.0, 11.01], [-1.88, 1.33, 11.05], [-1.88, 3.99, 11.05], [-1.88, 2.65, 12.9], [-3.75, 3.98, 12.9], [-3.75, 1.33, 12.9], [-3.75, 0.02, 14.74], [-1.86, 1.34, 14.78], [-1.88, 3.98, 14.77], [-1.85, 2.67, 16.67], [-3.74, 4.05, 16.62], [-3.72, 1.35, 16.59], [-3.72, 0.1, 18.53], [-1.84, 1.44, 18.56], [-1.93, 4.07, 18.44], [-0.0, 0.0, 7.3], [-13.14, 1.28, 7.37], [-13.14, 4.03, 7.37], [-13.14, 2.66, 9.17], [-0.0, 3.99, 9.15], [-15.01, 1.32, 9.15], [-0.0, 0.0, 11.01], [-13.14, 1.33, 11.05], [-13.14, 3.99, 11.05], [-13.14, 2.65, 12.9], [0.0, 3.98, 12.9], [0.0, 1.33, 12.9], [0.0, 5.29, 14.82], [-13.13, 1.3, 14.74], [-13.14, 3.95, 14.77], [-13.16, 2.57, 16.63], [-15.01, 4.0, 16.7], [-0.02, 1.27, 16.72], [-15.02, -0.02, 18.81], [-13.13, 1.32, 18.53], [-13.08, 3.88, 18.34], [-8.11, 2.99, 31.19], [-0.61, 2.31, 31.18], [-14.28, 4.88, 31.08], [-6.77, 0.43, 31.09], [-11.72, 4.4, 30.94], [-4.21, 0.91, 30.93], [-2.11, 4.9, 30.4], [-9.62, 0.42, 30.41], [-5.47, 3.04, 30.2], [-12.98, 2.26, 30.2], [-10.21, 2.98, 29.26], [-2.71, 2.32, 29.24], [-0.12, 0.89, 28.82], [-7.63, 4.41, 28.83], [-7.59, 1.75, 28.75], [-0.08, 3.55, 28.74], [-12.52, 4.92, 28.54], [-5.02, 0.38, 28.54], [-2.38, 4.86, 27.45], [-9.9, 0.44, 27.45], [-5.51, 3.18, 27.16], [-13.01, 2.12, 27.16], [-10.97, 3.51, 27.01], [-3.46, 1.78, 26.99], [-8.56, 3.16, 26.56], [-1.05, 2.13, 26.55], [-14.65, 4.94, 26.26], [-7.17, 0.37, 26.27], [-4.62, 0.36, 25.31], [-12.09, 4.93, 25.3], [-10.73, 2.15, 24.98], [-3.22, 3.15, 24.98], [-8.3, 1.77, 24.56], [-0.79, 3.54, 24.56], [-13.74, 2.17, 24.38], [-6.24, 3.14, 24.38], [-1.94, 0.39, 24.12], [-9.45, 4.91, 24.12], [-6.77, 0.37, 23.04], [-14.28, 4.93, 23.04], [-11.67, 3.6, 22.73], [-4.17, 1.7, 22.73], [-4.15, 4.35, 22.69], [-11.65, 0.95, 22.68], [-9.1, 2.38, 22.34], [-1.59, 2.92, 22.35], [-13.89, 2.22, 21.38], [-6.38, 3.09, 21.38], [-2.18, 0.25, 20.89], [-9.69, 5.06, 20.88], [-7.62, 1.07, 20.78], [-0.11, 4.23, 20.78], [-5.24, 0.3, 20.53], [-12.75, 5.0, 20.53], [-11.18, 2.41, 20.16], [-3.67, 2.89, 20.16]], "largest_force_eV_per_A": 0.055}, "run_times": ["structure search with the learned potential PET-MAD and D3 (140 atoms): 353 s on 16 vCPUs (AMD EPYC).", "r²SCAN+rVV10 relaxation of a slab in our DFT code, 3 runs (56 to 140 atoms): 91 to 413 s each on 16 vCPUs (AMD EPYC, Intel Xeon).", "r²SCAN+rVV10 single point of a slab in our DFT code, 3 runs (56 to 140 atoms): 46 to 176 s each on 16 vCPUs (AMD EPYC)."]}